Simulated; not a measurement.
{"formula": "Y5SeS4", "space_group": "C2/m", "property": "plasma frequency and Fermi velocity", "method": {"name": "r²SCAN", "program": "The DFT code and BoltzTraP2 26.3.1", "known_error": "In our tests on 28 metals, its plasma frequencies missed the measured ones by 13% in the median and were mostly too high, most of all in the magnets Fe and FeSn, at 1.7 and 2.6 times the measured."}, "notes": ["BoltzTraP2 interpolated the bands from 1909 irreducible k-points. The sums over the Fermi surface are at 300 K, without spin–orbit coupling. The plasma frequency is Drude's, unscreened. All electrons are taken to have one mean free path λ, which isn't calculated. Correlations that make electrons heavier are left out."], "structure": {"cell": {"a": 13.079, "b": 3.938, "c": 9.663, "beta": 119.55}, "sites": [["Y", "2a", 0, 0, 0], ["Y", "4i", 0.2064, 0, 0.8081], ["Y", "4i", 0.3915, 0, 0.6049], ["Se", "2c", 0, 0, 0.5], ["S", "4i", 0.2022, 0, 0.2967], ["S", "4i", 0.4028, 0, 0.104]], "relaxed_in": "r²SCAN", "starting_structure": "a calculated one from the Alexandria database"}, "values": {"plasma_frequency_eV": 5.14, "rms_fermi_velocity_1e5_m_per_s": 7.06, "resistivity_times_mean_free_path_1e-16_ohm_m2": 14.1, "lowest_plasma_frequency_eV": 4.47, "highest_plasma_frequency_eV": 5.53, "resistivity_times_mean_free_path_along_best_axis_1e-16_ohm_m2": 12.6, "resistivity_times_mean_free_path_along_worst_axis_1e-16_ohm_m2": 17.6}, "ground_state": {"method": "r²SCAN", "program": "dft", "energy_above_hull_meV_per_atom": 11, "magnetic_order": "none"}, "notes_on_the_results": {"notes": ["The plasma frequency is 5.53 eV at 21° from [101], 5.35 along b and 4.47 along [10−1], with a root mean square of 5.14. On their own k-mesh, these sums have 0.44 states per eV and atom at the Fermi level.", "The resistivity times λ is 12.6 × 10⁻¹⁶ Ω m² at 17° from [101], 13.0 along b and 17.6 at 2° from [10−1], with a harmonic mean of 14.1."]}, "run_times": {"this_property": ["r²SCAN single point with band energies, 7 runs (10 atoms, 216 k-points): from 11 s (bands at 111 k-points) to 33 s (bands at 1,909 k-points) on 16 vCPUs (AMD EPYC), summing to 2.1 min.", "BoltzTraP2, band interpolation and Boltzmann transport, 4 runs (10 atoms): from 5 s (5 bands, 111 irreducible k-points) to 21 s (6 bands, 1,909 irreducible k-points) on 4 vCPUs (AMD EPYC), summing to 42 s.", "Together these used 36 vCPU-minutes."]}}